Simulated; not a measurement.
{"formula": "Sn3Bi", "space_group": "Immm", "property": "optical response and colour of a metal", "method": {"name": "r²SCAN+rVV10", "program": "dft", "known_error": "In our tests on 21 metals, its reflectance near 633 nm missed the measured one by 4 percentage points in the median, but by 19 to 28 in copper, TiN and AuAl₂, and in an earlier test by 38 in VN."}, "notes": ["The spectrum is that of independent particles, without local fields or spin–orbit coupling. The free electrons' damping isn't calculated, but taken as 0.1 eV. The transitions between bands are smeared by 0.1 eV, and their lifetimes, which would smooth peaks and dips, are left out.", "A reflectance is a flat surface's at normal incidence, and the colour is that of its mirror reflection in daylight. They and ε are means over polarisations. The film is free-standing and has that mean ε, and the sunlight is AM1.5G. The sphere is far smaller than the wavelength, and a value for a range is a mean over photon energy. The dip is the lowest clear local minimum from 390 to 750 nm, and its place is only rough.", "The lowest plasmon is taken as the first energy at which ε₁ rises through zero with an ε₂ under 2, or under 5 if that zero is sharp. The strongest peak of energy loss can lie far higher. Over 8 eV ε₁ often grazes zero, so the plasmon can be many eV wide, and another zero could have counted. Its energy hasn't been tested against measurement."], "structure": {"cell": {"a": 3.27, "b": 5.669, "c": 12.356}, "sites": [["Sn", "2a", 0, 0, 0], ["Sn", "4i", 0, 0, 0.2448], ["Bi", "2c", 0.5, 0.5, 0]], "relaxed_in": "r²SCAN+rVV10", "starting_structure": "a calculated one from the Alexandria database"}, "values": {"unscreened_plasma_energy_of_free_electrons_eV": 8.9, "least_unscreened_plasma_energy_over_polarisations_eV": 8.71, "polarisation_of_plasmon_and_onset": "none, as they are those of the mean ε", "lowest_plasmon_eV": 13.67, "interband_onset_eV": null, "reflectance_percent": {"450 nm": 87, "550 nm": 82, "633 nm": 85, "650 nm": 85}, "permittivity_at_633_nm": {"ε1": -33, "ε2": 19}, "dip_in_reflectance": {"wavelength_nm": 560, "reflectance_percent": 82}, "interband_ε2": {"0.5 eV": 143, "0.75 eV": 56, "1 eV": 39, "1.25 eV": 59, "1.5 eV": 32, "2 eV": 18, "3 eV": 6.1, "5 eV": 3.8}, "plasmonic_quality_−ε1/ε2_at_633_nm": 1.7, "colour_CIELAB": {"L*": 93, "a*": 2, "b*": -2, "C*": 3}, "sunlight_absorbed_by_an_opaque_piece_percent": 13, "daylight_through_a_10_nm_film_percent": 14, "width_of_hyperbolic_range_eV": 0.0, "absorption_of_a_small_sphere_in_water_um2_per_um3": {"400 to 700 nm": 5.0, "700 to 1350 nm": 1.3}, "mean_interband_ε2_from_800_to_2500_nm": 57}, "ground_state": {"method": "r²SCAN+rVV10", "program": "dft", "energy_above_hull_meV_per_atom": 98, "magnetic_order": "none"}, "notes_on_the_results": {"notes": ["The free electrons' plasma energy is 8.90 eV (9.1 along a, 8.9 along b and 8.7 along c). With the transitions between bands, the lowest plasmon lies at 13.67 eV, where the mean ε₁ rises through zero and ε₂, with the free electrons' part, is 0.27. By axis, the lowest plasmons are: none under 8 eV along a, none under 8 eV along b and 4.88 eV along c.", "Up to 8 eV, the mean ε₂ of the transitions between bands has local peaks of 62 at 1.2 eV and 5.8 at 5.5 eV. It is already over 1 at 0.3 eV, the lowest energy that is looked at, so no onset is given. A clear window, in which it stays under 1 just above the plasmon, is looked for only where the plasmon lies under 5 eV.", "At 633 nm, depending on the polarisation, it reflects 81% along a, 82% along b and 90% along c, a contrast of 9 points.", "Between 0.5 and 5 eV, a small sphere of it in water absorbs with its most prominent peak at 4.51 eV, where its cross-section for each volume is 258 μm² per μm³ and ε is −3.5 + 0.83i for the polarisation that absorbs most. The sphere's plasmon needs ε₁ near −3.5 and a small ε₂.", "From 4.88 eV to 5.17 eV, ε₁ is negative for one polarisation and positive for another. But to count as hyperbolic it has to be larger in size than ε₂ in both, and no such range is 0.05 eV wide. Within that stretch it comes nearest at 4.96 eV, where ε is −4.0 + 3.6i along a, −4.0 + 3.9i along b and 0.71 + 3.0i along c.", "The remaining notes are on the crystal's structure and ground state.", "The crystal's relaxation began in space group Imm2 with 4 atoms in the primitive cell, and ended within 0.03 Å of the higher symmetry of space group Immm."]}, "run_times": {"this_property": ["r²SCAN+rVV10 single point with independent-particle optics (4 atoms, 512 k-points, 256-point k-mesh for the optics, 64 bands, k·p interpolation between the k-points): 71 s on 4 vCPUs (AMD EPYC)."]}}